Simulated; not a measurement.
{"material": "amorphous Sn₇₂Ge₂₈ oxide", "family": "amorphous oxide semiconductors", "design": {"base": "Sn", "second": "Ge", "second_percent": 28, "third": null, "third_percent": 0, "fourth": null, "fourth_percent": 0}, "nominal_atomic_percent": {"Ge": 9.33, "O": 66.67, "Sn": 24.0}, "method": "One cell of this glass, which learned potentials quenched from the melt and DFT then relaxed. One cell's values scatter about the glass's. Springs kept the hot anions from pairing. So fast a quench leaves more disorder than a real glass has, and the composition may really crystallise or unmix. VASP then calculated the cells in r²SCAN+rVV10 at one k-point, without spin. A cell counts as relaxed if no force is over 0.15 eV/Å. A learned potential proposes how the ions follow a strain or a field, and directions in which it slides are pinned. That can leave one cell's modulus a fifth too high. The moduli are Voigt's averages, an upper bound. Neighbours are counted within 1.32 times the cation's usual distance to its three nearest anions, and their means are over the cations. The mean bond length averages each kind of bond's median. The formation energy is from the elements' crystals and molecules, whose runs had their own cutoff and k-meshes, with no correction. The electrons' responses are plain r²SCAN's. ε∞ is from our DFT code, by perturbation theory on a 3×3×3 mesh, with the cells as VASP had relaxed them. The ions' part of κ is VASP's, with Born charges from a finite field at one k-point. The spectrum is VASP's, of independent electrons on a 3×3×3 mesh, with the empty bands raised by HSE06's shift. Tauc's line is fitted where α is 30,000 to 200,000 per cm, and no gap is given where it ends well below the cells' lowest transitions. The index is at 633 nm, from our DFT code's ε∞, with that spectrum's dispersion.", "check_against_measurements": {"summary": "Against measurements on dense films and bulk glasses of oxides and oxynitrides, this method's mean error, and its root-mean-square error in a change, were: density 1% low and 5% (45 cases); Young's modulus 18% low and 21% (29 cases); index 1% high and 3% (34 cases); dielectric constant κ 3% low and 37% (76 cases); Tauc gap 13% low and 23% (31 cases, and 1 with no value). Over amorphous materials of all sorts, they were 1% high and 2% for 50 bond lengths, and 1% high and 13% for 53 coordination numbers. No formation energy or thermal conductivity was compared. Those cases had ε∞ from VASP's finite field at one k-point, so the index and κ with our DFT code's ε∞ haven't been compared with measurements.", "properties": {"density": {"bar": "met", "least_change_taken_as_resolved": "12%"}, "Young's modulus": {"bar": "missed, with an error in a change of 21% (23% among films), against a bar of 11% and 64% for predicting no change", "least_change_taken_as_resolved": "26%"}, "refractive index": {"bar": "missed, with an error in a change of 4.1% among films, against a bar of 3.5% and 19% for predicting no change", "least_change_taken_as_resolved": "7%"}, "dielectric constant κ": {"bar": "missed, with an error in a change of 37% (45% among films), against a bar of 15% and 90% for predicting no change", "least_change_taken_as_resolved": "57%"}, "mean bond length": {"bar": "missed, with an error in a change of 2.7% among films, against a bar of 2% and 22% for predicting no change", "least_change_taken_as_resolved": "4%"}, "mean coordination number": {"bar": "missed, with an error in a change of 13% (15% among films), against a bar of 10% and 69% for predicting no change", "least_change_taken_as_resolved": "17%"}}}, "atoms_in_the_cell": {"Ge": 9, "O": 66, "Sn": 24}, "density_g_per_cm3": 6.264, "youngs_modulus_gpa": 125.705, "mean_coordination": 5.636, "mean_bond_length_angstrom": 2.019, "formation_energy_ev_per_atom": -1.736, "static_dielectric_constant": 15.453, "refractive_index": 2.091, "bulk_modulus_gpa": 112.628, "shear_modulus_gpa": 47.834, "electronic_dielectric_constant": 4.176, "hse06_gap_between_levels_at_gamma_ev": 2.346, "failures": [], "structure_from_the_learned_potential": {"cubic_cell_side_angstrom": 10.685, "positions_angstrom": {"Ge": [[4.741, 8.925, 2.689], [3.874, 8.557, 8.528], [5.495, 6.249, 1.714], [7.934, 6.593, 0.342], [4.786, 1.803, 9.966], [8.218, 4.203, 3.969], [9.193, 9.39, 0.272], [2.39, 5.828, 8.905], [0.766, 0.318, 6.145]], "O": [[0.217, 2.611, 8.52], [4.136, 5.403, 5.878], [4.378, 4.841, 2.024], [3.108, 5.624, 10.479], [7.918, 8.338, 0.82], [3.617, 8.921, 4.044], [0.087, 5.098, 6.252], [2.48, 4.362, 7.991], [1.826, 0.096, 7.538], [0.256, 7.358, 3.094], [8.896, 10.641, 9.839], [7.805, 3.751, 10.233], [0.976, 3.034, 0.686], [6.301, 5.959, 0.14], [5.999, 5.565, 8.015], [8.347, 6.889, 9.243], [0.58, 2.127, 5.798], [2.155, 4.543, 4.053], [6.329, 8.977, 3.392], [3.205, 2.542, 2.623], [1.216, 0.425, 10.472], [8.374, 7.029, 6.516], [1.669, 10.589, 2.323], [4.333, 10.435, 1.843], [8.1, 2.109, 7.596], [5.928, 3.098, 3.792], [4.965, 6.54, 3.753], [8.908, 4.587, 7.843], [6.956, 0.882, 2.247], [7.156, 6.428, 2.407], [5.912, 0.653, 7.08], [3.126, 2.57, 10.258], [9.86, 0.09, 6.924], [8.593, 8.478, 4.327], [5.332, 2.418, 0.947], [0.087, 7.951, 7.108], [8.555, 2.973, 5.187], [3.302, 6.972, 7.841], [9.849, 4.887, 3.571], [6.087, 3.422, 6.561], [2.191, 8.232, 1.646], [6.518, 1.088, 9.914], [7.199, 5.263, 4.84], [3.517, 1.913, 7.679], [5.868, 7.745, 5.966], [8.101, 3.69, 2.288], [9.512, 5.854, 0.828], [7.778, 9.225, 7.563], [0.289, 9.753, 4.89], [4.762, 7.817, 1.362], [10.65, 8.52, 10.658], [8.004, 0.347, 4.973], [5.237, 3.259, 9.012], [3.902, 0.238, 9.774], [3.774, 9.204, 6.827], [2.352, 0.58, 5.018], [0.267, 2.371, 3.088], [1.217, 5.248, 1.726], [5.546, 8.477, 8.936], [9.524, 10.244, 1.88], [0.704, 6.164, 9.34], [9.408, 2.135, 0.872], [3.666, 2.933, 5.324], [5.164, 0.708, 4.624], [1.996, 7.33, 5.001], [2.668, 8.593, 9.745]], "Sn": [[5.0, 1.537, 2.768], [7.565, 0.313, 8.37], [4.405, 4.495, 4.108], [0.328, 1.146, 1.475], [6.795, 1.821, 5.583], [9.893, 3.119, 6.897], [3.903, 7.402, 5.636], [1.841, 1.628, 8.903], [6.812, 7.367, 7.83], [7.079, 3.935, 8.415], [7.426, 2.272, 0.768], [2.715, 9.923, 0.522], [1.556, 8.891, 3.555], [4.218, 3.823, 7.221], [3.952, 0.489, 6.313], [9.926, 6.333, 7.829], [0.707, 5.855, 4.483], [7.009, 7.16, 4.365], [7.997, 10.144, 3.249], [1.918, 2.508, 4.272], [2.753, 4.006, 0.978], [0.677, 6.987, 0.962], [9.313, 8.962, 6.214], [10.118, 4.004, 1.649]]}}, "structure_relaxed_by_dft": {"cubic_cell_side_angstrom": 10.651, "positions_angstrom": {"Ge": [[4.651, 8.823, 2.692], [3.942, 8.848, 8.66], [5.447, 6.185, 1.671], [7.887, 6.582, 0.427], [4.81, 1.674, 9.815], [8.207, 4.216, 3.916], [9.204, 9.351, 0.255], [2.485, 5.928, 8.908], [0.677, 0.345, 6.192]], "O": [[0.206, 2.707, 8.498], [4.103, 5.413, 5.845], [4.373, 4.731, 2.0], [3.189, 5.558, 10.463], [7.938, 8.346, 0.911], [3.593, 8.867, 4.11], [0.081, 5.113, 6.261], [2.514, 4.445, 7.981], [1.608, 0.066, 7.645], [0.242, 7.327, 3.132], [8.964, 10.566, 9.739], [7.734, 3.771, 10.228], [0.993, 2.992, 0.619], [6.26, 5.954, 0.087], [5.965, 5.561, 8.0], [8.334, 6.966, 9.285], [0.538, 2.14, 5.782], [2.16, 4.503, 4.062], [6.263, 8.925, 3.363], [3.152, 2.454, 2.577], [1.224, 0.405, 10.474], [8.352, 6.985, 6.527], [1.604, 10.517, 2.373], [4.244, 10.347, 1.831], [8.117, 2.215, 7.601], [5.905, 3.064, 3.731], [4.983, 6.487, 3.62], [8.894, 4.642, 7.911], [6.905, 0.816, 2.147], [7.172, 6.365, 2.328], [5.961, 0.721, 6.974], [3.146, 2.396, 10.215], [9.659, 0.126, 6.886], [8.53, 8.425, 4.295], [5.306, 2.327, 0.851], [0.057, 8.003, 7.184], [8.54, 3.021, 5.175], [3.39, 7.108, 7.883], [9.834, 4.878, 3.533], [6.061, 3.447, 6.491], [2.22, 8.141, 1.757], [6.563, 1.031, 9.783], [7.155, 5.255, 4.788], [3.449, 1.875, 7.634], [5.806, 7.7, 5.952], [8.1, 3.619, 2.265], [9.51, 5.831, 0.812], [7.683, 9.209, 7.455], [0.235, 9.724, 4.942], [4.748, 7.776, 1.313], [0.061, 8.53, 0.071], [8.001, 0.424, 4.814], [5.217, 3.197, 8.938], [3.936, 0.029, 9.635], [3.782, 9.324, 6.894], [2.301, 0.559, 5.06], [0.254, 2.386, 3.055], [1.251, 5.183, 1.721], [5.604, 8.507, 8.981], [9.497, 10.24, 1.862], [0.775, 6.2, 9.364], [9.392, 2.112, 0.774], [3.672, 2.886, 5.297], [5.154, 0.667, 4.513], [1.945, 7.312, 5.096], [2.68, 8.47, 9.802]], "Sn": [[4.969, 1.495, 2.678], [7.713, 0.354, 8.229], [4.411, 4.492, 4.095], [0.304, 1.126, 1.483], [6.781, 1.868, 5.456], [9.859, 3.221, 6.87], [3.812, 7.432, 5.841], [1.762, 1.636, 8.89], [6.777, 7.363, 7.838], [7.051, 3.94, 8.391], [7.407, 2.226, 0.716], [2.621, 9.813, 0.587], [1.536, 8.855, 3.634], [4.2, 3.81, 7.19], [4.014, 0.558, 6.204], [9.898, 6.373, 7.905], [0.715, 5.819, 4.483], [6.919, 7.139, 4.317], [7.939, 10.06, 3.165], [1.901, 2.467, 4.251], [2.778, 3.919, 0.929], [0.703, 6.93, 0.998], [9.248, 8.902, 6.175], [10.097, 3.976, 1.594]]}}, "run_times": ["r²SCAN response to a field in our DFT code, 4 runs (99 to 102 atoms): 27 to 33 s each on one H100."]}